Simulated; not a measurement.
{"material": "amorphous TaYO₄ on monolayer WSe₂", "family": "amorphous insulators on monolayer channels", "design": {"channel": "WSe2", "host": "Y", "guest": "Ta", "share": 0.5, "nitrogen": 0}, "what": "one periodic stack of amorphous TaYO₄ and monolayer WSe₂, with two interfaces", "formula": "Ta19W12Y19H8O80Se24", "method": "A stack is periodic, with one perfect trigonal prismatic sheet of 12 formula units between the two faces of a film of the insulator. The film was melted and quenched alone by the learned potential PET-MAD, with every mass set to 25 u, and four hydrogens on each face, which extra anions balance (two H₂O in an oxide). Restraints kept it within 21 Å, the anions apart, and each hydrogen on an anion near its face. That potential, with D3's dispersion, laid the sheet on the film and set the stack's height. Then r²SCAN+rVV10 relaxed its atoms for up to about eight steps at Γ, and r²SCAN at one other k-point lined up the sheet and the film's middle by the potentials at their atoms. The insulator's edges are medians over 6 cells of the glass alone, which PET-MAD quenched and r²SCAN relaxed. They are from PBE0 with 1/ε∞ of exact exchange, in one snapshot of PET-MAD's zero-point and 300 K vibrations. The sheet is cut from the 2H crystal, as r²SCAN+rVV10 relaxes that. Its edges are the free sheet's in HSE06, each moved as spin–orbit coupling moves r²SCAN's. The code is our DFT code, but for the crystal, the spin–orbit shifts and the glass's ε∞, which are VASP's.", "check_against_measurements": {"summary": "This method failed its check, against 20 barriers for holes by photoemission on MoS₂ and WS₂ of one or more layers. A change of insulator was 1.31 eV off (root mean square), where 0.5 was allowed and predicting no change gives 1.28. The values were 1.0 eV off, and the worst, one each of TiO₂ and ZnO, 2.5 eV. Three changes of channel on silica were 0.95 eV off, against 0.57. Six conduction edges by internal photoemission were from 0.4 eV too low to 1.4 eV too high. These figures are from before hydrogen was tethered to the anions in the melt. The channel's gap, which the barrier for electrons subtracts, is unchecked, as are the density, the permittivity and the bonds.", "properties": {}}, "caveats": ["The barriers rest on the dipoles of the film's faces, which the potential and the assumed amount of hydrogen set, and the standard errors leave that out. The potential feels no long-range field, and nothing keeps a film unpolarised. So a stack's barriers are for the film's middle, between faces whose own can differ by 2 eV. An insulator that is grown on a sheet may meet it quite differently, and its screening of the sheet's gap isn't included.", "A stack has a gap if r²SCAN gives it over 0.3 eV at its one k-point. The others are averaged in, and the mean is unsound if they are the majority.", "By our own rule, a cell is partly crystallised if its cations' strongest Bragg peak is over half a perfect crystal's. Glassy ones have 0.15 to 0.4 of it, and some lie between.", "The hybrid's gaps of these glasses can miss those of real films by about 2 eV either way. Silica's is 9.9 eV against a measured 8.9 (Afanas'ev and Stesmans, 2000).", "The quick quench leaves defects in some films, such as molecules of water, or silicon with under four anions."], "this_stack": {"electron_barrier_ev": 1.501, "hole_barrier_ev": 2.673, "r2scan_gap_at_one_k_point_ev": 2.281}, "mean_of_all_stacks": {"electron_barrier_ev": 1.547, "hole_barrier_ev": 2.622, "percent_with_a_gap": 100.0}, "partly_crystallised": false, "strongest_bragg_peak_of_the_cations": 0.234, "closest_pair_across_without_hydrogen": {"atoms": "Se–O", "angstrom": 2.94}, "hydrogens_on_no_anion": 0, "oxygens_with_two_or_more_hydrogens": 2, "quench_ps": 13.8, "structure_from_learned_potential": {"lattice_angstrom": [[11.424, 0.0, 0.0], [-5.712, 9.894, 0.0], [0.0, 0.0, 25.709]], "sites_fractional": [["W", 0.1763, 0.6684, 0.0699], ["Se", 0.843, 0.3353, 0.0045], ["Se", 0.8429, 0.3345, 0.134], ["W", 0.3423, 0.0001, 0.0688], ["Se", 0.01, 0.6679, 0.0048], ["Se", 0.0096, 0.6687, 0.1344], ["W", 0.1763, 0.1675, 0.0695], ["Se", 0.8425, 0.8345, 0.0049], ["Se", 0.8447, 0.8364, 0.1345], ["W", 0.3435, 0.5031, 0.0702], ["Se", 0.009, 0.168, 0.0053], ["Se", 0.0092, 0.1687, 0.1332], ["W", 0.5093, 0.8349, 0.0699], ["Se", 0.1773, 0.5028, 0.0051], ["Se", 0.1755, 0.5012, 0.1346], ["W", 0.5119, 0.3362, 0.0699], ["Se", 0.1762, 0.0016, 0.0042], ["Se", 0.1768, 0.0014, 0.133], ["W", 0.6769, 0.6688, 0.0701], ["Se", 0.3456, 0.3361, 0.0066], ["Se", 0.3426, 0.3344, 0.1342], ["W", 0.8416, 0.0007, 0.0695], ["Se", 0.5101, 0.6685, 0.0054], ["Se", 0.5102, 0.669, 0.1349], ["W", 0.6768, 0.168, 0.0691], ["Se", 0.343, 0.8337, 0.0046], ["Se", 0.3423, 0.8351, 0.1348], ["W", 0.8432, 0.5017, 0.0697], ["Se", 0.5104, 0.1689, 0.0047], ["Se", 0.5087, 0.1668, 0.1331], ["W", 0.0101, 0.8348, 0.0692], ["Se", 0.6773, 0.5025, 0.0051], ["Se", 0.6772, 0.5022, 0.1347], ["W", 0.0096, 0.3362, 0.0693], ["Se", 0.6754, 0.0006, 0.0048], ["Se", 0.6766, 0.002, 0.1343], ["O", 0.3717, 0.1207, 0.3141], ["Ta", 0.8121, 0.2458, 0.828], ["O", 0.1335, 0.191, 0.8017], ["O", 0.961, 0.1858, 0.4363], ["Y", 0.3289, 0.2512, 0.3663], ["O", 0.8262, 0.1214, 0.7847], ["O", 0.7538, 0.0287, 0.4877], ["O", 0.629, 0.8196, 0.5981], ["O", 0.8353, 0.0065, 0.2524], ["Y", 0.6457, 0.0066, 0.7283], ["O", 0.086, 0.6537, 0.3336], ["O", 0.0819, 0.7703, 0.6648], ["Ta", 0.3204, 0.2634, 0.7904], ["O", 0.616, 0.7663, 0.4897], ["O", 0.3655, 0.4348, 0.8072], ["Ta", 0.7929, 0.8824, 0.464], ["O", 0.3453, 0.2048, 0.4615], ["O", 0.8444, 0.1339, 0.343], ["Ta", 0.9415, 0.1766, 0.5171], ["O", 0.636, 0.2161, 0.3605], ["O", 0.0548, 0.6386, 0.4504], ["O", 0.8225, 0.7301, 0.593], ["O", 0.348, 0.6481, 0.8325], ["O", 0.354, 0.2547, 0.7208], ["Y", 0.2126, 0.1288, 0.5345], ["O", 0.6122, 0.9665, 0.3992], ["Ta", 0.7073, 0.6932, 0.74], ["O", 0.3381, 0.0856, 0.5925], ["Y", 0.752, 0.1895, 0.4228], ["O", 0.0098, 0.7279, 0.7745], ["O", 0.3216, 0.9848, 0.6854], ["O", 0.9212, 0.5271, 0.6992], ["O", 0.2013, 0.3341, 0.904], ["O", 0.7955, 0.8002, 0.7958], ["O", 0.0019, 0.6756, 0.5688], ["O", 0.123, 0.0943, 0.2304], ["O", 0.4537, 0.4652, 0.4952], ["O", 0.0459, 0.9661, 0.5943], ["O", 0.6156, 0.2381, 0.4762], ["O", 0.8333, 0.3933, 0.7874], ["O", 0.359, 0.8474, 0.5761], ["Ta", 0.5401, 0.1412, 0.3025], ["O", 0.9684, 0.9982, 0.502], ["Y", 0.6888, 0.9208, 0.3199], ["O", 0.5198, 0.7217, 0.3594], ["O", 0.5436, 0.4047, 0.4011], ["Y", 0.7211, 0.3132, 0.5574], ["O", 0.0117, 0.1428, 0.689], ["Y", 0.2428, 0.443, 0.5978], ["O", 0.131, 0.8743, 0.2578], ["O", 0.8308, 0.7209, 0.686], ["Ta", 0.9743, 0.2859, 0.6901], ["O", 0.5877, 0.0992, 0.5881], ["O", 0.4043, 0.8218, 0.4762], ["O", 0.7581, 0.4517, 0.6267], ["O", 0.7664, 0.7769, 0.2983], ["Ta", 0.4797, 0.7099, 0.6532], ["Ta", 0.416, 0.9892, 0.6213], ["O", 0.2467, 0.2565, 0.6032], ["O", 0.3177, 0.6466, 0.2847], ["O", 0.6371, 0.1632, 0.8578], ["Ta", 0.4417, 0.8098, 0.4052], ["O", 0.419, 0.4571, 0.3237], ["O", 0.4151, 0.2015, 0.8322], ["Ta", 0.9719, 0.5618, 0.3879], ["Ta", 0.479, 0.0746, 0.808], ["O", 0.6522, 0.4462, 0.5267], ["Y", 0.8478, 0.93, 0.6316], ["O", 0.5176, 0.9362, 0.797], ["Y", 0.9822, 0.9459, 0.2831], ["O", 0.5207, 0.9724, 0.2859], ["Y", 0.218, 0.1146, 0.6618], ["O", 0.6599, 0.5153, 0.7499], ["O", 0.5366, 0.6794, 0.7189], ["O", 0.7694, 0.9128, 0.7095], ["O", 0.041, 0.3772, 0.6303], ["O", 0.2909, 0.9529, 0.7917], ["O", 0.5698, 0.1629, 0.7484], ["O", 0.8325, 0.7452, 0.4904], ["O", 0.199, 0.6972, 0.7401], ["O", 0.7886, 0.8537, 0.3947], ["Ta", 0.9804, 0.8254, 0.5414], ["O", 0.6321, 0.2736, 0.2497], ["Ta", 0.5275, 0.3461, 0.4687], ["O", 0.151, 0.9009, 0.5114], ["Y", 0.9469, 0.0094, 0.7675], ["Ta", 0.1729, 0.8553, 0.7342], ["O", 0.1237, 0.386, 0.3157], ["O", 0.4737, 0.5643, 0.6115], ["O", 0.2991, 0.6197, 0.6511], ["Ta", 0.3011, 0.526, 0.3353], ["O", 0.0847, 0.1162, 0.3448], ["Y", 0.1938, 0.7198, 0.5158], ["O", 0.0853, 0.556, 0.8335], ["Y", 0.1674, 0.4205, 0.8282], ["Ta", 0.0235, 0.2366, 0.3655], ["O", 0.8789, 0.1005, 0.5824], ["Y", 0.2628, 0.8036, 0.2939], ["Y", 0.5679, 0.9122, 0.5362], ["O", 0.092, 0.9694, 0.7273], ["O", 0.9548, 0.294, 0.8702], ["O", 0.3411, 0.8668, 0.3707], ["O", 0.787, 0.218, 0.6887], ["Y", 0.6611, 0.6249, 0.3545], ["Y", 0.2734, 0.4618, 0.4686], ["O", 0.8217, 0.5813, 0.3782], ["O", 0.5007, 0.8952, 0.6661], ["O", 0.2941, 0.6038, 0.4031], ["Ta", 0.9111, 0.6395, 0.6411], ["O", 0.1341, 0.2817, 0.5193], ["O", 0.2373, 0.5608, 0.5316], ["O", 0.8758, 0.2968, 0.5134], ["Y", 0.6205, 0.6162, 0.5485], ["O", 0.9357, 0.3803, 0.3902], ["O", 0.0616, 0.402, 0.7481], ["O", 0.2192, 0.3452, 0.3974], ["Ta", 0.0284, 0.5731, 0.7691], ["Y", 0.7084, 0.3711, 0.7126], ["H", 0.8737, 0.1009, 0.2446], ["H", 0.6025, 0.2636, 0.2139], ["H", 0.1412, 0.185, 0.2257], ["H", 0.1788, 0.9574, 0.2377], ["H", 0.2774, 0.3429, 0.9239], ["H", 0.4296, 0.6659, 0.8148], ["H", 0.3319, 0.7201, 0.822], ["H", 0.1199, 0.2748, 0.9233]]}, "structure_after_r2scan": {"lattice_angstrom": [[11.424, 0.0, 0.0], [-5.712, 9.894, 0.0], [0.0, 0.0, 25.709]], "sites_fractional": [["W", 0.1719, 0.6633, 0.0786], ["Se", 0.8384, 0.3303, 0.0127], ["Se", 0.8398, 0.3294, 0.143], ["W", 0.3383, 0.9959, 0.0774], ["Se", 0.0057, 0.6627, 0.0132], ["Se", 0.0054, 0.6637, 0.1435], ["W", 0.1722, 0.1631, 0.0775], ["Se", 0.838, 0.8292, 0.0134], ["Se", 0.8407, 0.8315, 0.1435], ["W", 0.3393, 0.4977, 0.0787], ["Se", 0.0047, 0.1631, 0.0128], ["Se", 0.0062, 0.1645, 0.1421], ["W", 0.5059, 0.83, 0.0788], ["Se", 0.1734, 0.4988, 0.0135], ["Se", 0.1715, 0.496, 0.1435], ["W", 0.5064, 0.3297, 0.0784], ["Se", 0.172, 0.9961, 0.0123], ["Se", 0.1728, 0.9974, 0.1418], ["W", 0.6724, 0.6636, 0.079], ["Se", 0.3412, 0.3314, 0.0141], ["Se", 0.3381, 0.3289, 0.1432], ["W", 0.8385, 0.9966, 0.0781], ["Se", 0.5064, 0.6638, 0.0138], ["Se", 0.5057, 0.6635, 0.1442], ["W", 0.6726, 0.163, 0.078], ["Se", 0.3391, 0.8288, 0.0134], ["Se", 0.3383, 0.8305, 0.1437], ["W", 0.8393, 0.4964, 0.0784], ["Se", 0.5061, 0.1635, 0.0129], ["Se", 0.5042, 0.1609, 0.1426], ["W", 0.0059, 0.8299, 0.0778], ["Se", 0.6728, 0.4974, 0.0138], ["Se", 0.6727, 0.4962, 0.1436], ["W", 0.0057, 0.331, 0.0775], ["Se", 0.6715, 0.9958, 0.0132], ["Se", 0.673, 0.9973, 0.1435], ["O", 0.3824, 0.1359, 0.3075], ["Ta", 0.8133, 0.2468, 0.8247], ["O", 0.1304, 0.1871, 0.8018], ["O", 0.9598, 0.1853, 0.4346], ["Y", 0.3287, 0.249, 0.3643], ["O", 0.8255, 0.123, 0.7803], ["O", 0.752, 0.03, 0.4863], ["O", 0.6276, 0.8199, 0.5943], ["O", 0.8421, 0.0116, 0.2514], ["Y", 0.644, 0.0076, 0.7246], ["O", 0.0938, 0.6473, 0.3279], ["O", 0.0798, 0.7719, 0.6615], ["Ta", 0.3165, 0.2567, 0.7895], ["O", 0.6115, 0.7661, 0.4854], ["O", 0.3645, 0.4283, 0.8066], ["Ta", 0.7894, 0.8834, 0.4601], ["O", 0.3444, 0.2037, 0.4579], ["O", 0.842, 0.1339, 0.3415], ["Ta", 0.9395, 0.177, 0.5154], ["O", 0.628, 0.2082, 0.3607], ["O", 0.0599, 0.6423, 0.4441], ["O", 0.8229, 0.7322, 0.59], ["O", 0.3577, 0.6441, 0.8232], ["O", 0.349, 0.2512, 0.7197], ["Y", 0.2129, 0.131, 0.5319], ["O", 0.6153, 0.9629, 0.398], ["Ta", 0.7065, 0.6937, 0.7372], ["O", 0.3378, 0.0876, 0.5895], ["Y", 0.7513, 0.1877, 0.4201], ["O", 0.0102, 0.7275, 0.7724], ["O", 0.32, 0.9846, 0.682], ["O", 0.9233, 0.528, 0.6961], ["O", 0.1997, 0.3455, 0.9069], ["O", 0.796, 0.8005, 0.7928], ["O", 0.9989, 0.6755, 0.5653], ["O", 0.1344, 0.113, 0.2383], ["O", 0.448, 0.4599, 0.4951], ["O", 0.0462, 0.9685, 0.5912], ["O", 0.6145, 0.2373, 0.4746], ["O", 0.8353, 0.3949, 0.7844], ["O", 0.3551, 0.8479, 0.5722], ["Ta", 0.5479, 0.1501, 0.2986], ["O", 0.9631, 0.9969, 0.5], ["Y", 0.6882, 0.9222, 0.3158], ["O", 0.5223, 0.721, 0.3564], ["O", 0.5471, 0.4085, 0.3997], ["Y", 0.7207, 0.3145, 0.5549], ["O", 0.0086, 0.1424, 0.6868], ["Y", 0.2442, 0.4447, 0.594], ["O", 0.1432, 0.8879, 0.2613], ["O", 0.8281, 0.7195, 0.6826], ["Ta", 0.9735, 0.2868, 0.6875], ["O", 0.586, 0.0992, 0.5851], ["O", 0.4005, 0.8205, 0.4724], ["O", 0.7572, 0.4521, 0.6244], ["O", 0.7658, 0.7784, 0.2947], ["Ta", 0.4811, 0.7104, 0.6501], ["Ta", 0.4141, 0.9889, 0.6178], ["O", 0.2471, 0.2581, 0.6008], ["O", 0.3224, 0.642, 0.2803], ["O", 0.6386, 0.161, 0.8542], ["Ta", 0.4425, 0.8072, 0.4018], ["O", 0.4191, 0.4538, 0.3215], ["O", 0.4146, 0.1988, 0.8313], ["Ta", 0.9767, 0.5622, 0.3821], ["Ta", 0.479, 0.0748, 0.8055], ["O", 0.6533, 0.4485, 0.5237], ["Y", 0.8471, 0.9303, 0.6289], ["O", 0.5119, 0.9327, 0.7922], ["Y", 0.9845, 0.9469, 0.2829], ["O", 0.5249, 0.979, 0.2821], ["Y", 0.2166, 0.115, 0.659], ["O", 0.659, 0.516, 0.7477], ["O", 0.5339, 0.6773, 0.7164], ["O", 0.7661, 0.9103, 0.7066], ["O", 0.0437, 0.3789, 0.6282], ["O", 0.2896, 0.9582, 0.7873], ["O", 0.571, 0.1645, 0.7462], ["O", 0.8279, 0.7465, 0.488], ["O", 0.1993, 0.6995, 0.7356], ["O", 0.7919, 0.852, 0.3914], ["Ta", 0.9784, 0.8285, 0.538], ["O", 0.6594, 0.2929, 0.2522], ["Ta", 0.5266, 0.3455, 0.4666], ["O", 0.1483, 0.9007, 0.5079], ["Y", 0.9455, 0.0093, 0.7652], ["Ta", 0.1718, 0.8563, 0.731], ["O", 0.124, 0.38, 0.3121], ["O", 0.4753, 0.5647, 0.609], ["O", 0.3009, 0.623, 0.6467], ["Ta", 0.3009, 0.5219, 0.3318], ["O", 0.0814, 0.1113, 0.3462], ["Y", 0.1907, 0.7196, 0.5118], ["O", 0.0883, 0.5569, 0.8302], ["Y", 0.1682, 0.4203, 0.8265], ["Ta", 0.0222, 0.2345, 0.3634], ["O", 0.8793, 0.1026, 0.581], ["Y", 0.27, 0.8016, 0.2881], ["Y", 0.5628, 0.9107, 0.5322], ["O", 0.0874, 0.9677, 0.7236], ["O", 0.9552, 0.2929, 0.867], ["O", 0.3454, 0.8646, 0.3653], ["O", 0.7863, 0.2195, 0.6851], ["Y", 0.664, 0.6265, 0.3504], ["Y", 0.2717, 0.461, 0.4655], ["O", 0.8278, 0.5834, 0.3717], ["O", 0.5006, 0.8959, 0.662], ["O", 0.2959, 0.6023, 0.3994], ["Ta", 0.9108, 0.6404, 0.6374], ["O", 0.1327, 0.2814, 0.5172], ["O", 0.236, 0.5614, 0.5279], ["O", 0.8761, 0.2989, 0.511], ["Y", 0.6202, 0.6176, 0.545], ["O", 0.9368, 0.38, 0.3872], ["O", 0.0636, 0.4011, 0.7456], ["O", 0.2195, 0.3455, 0.3943], ["Ta", 0.0311, 0.5746, 0.766], ["Y", 0.7099, 0.374, 0.71], ["H", 0.8806, 0.106, 0.2433], ["H", 0.6406, 0.3393, 0.2252], ["H", 0.1494, 0.2036, 0.2382], ["H", 0.1995, 0.9798, 0.2481], ["H", 0.272, 0.3456, 0.9266], ["H", 0.4288, 0.6345, 0.8071], ["H", 0.3687, 0.7295, 0.8108], ["H", 0.1154, 0.2881, 0.9249]]}, "definitions": "The barrier for holes is the channel's valence edge less the insulator's, and that for electrons is the insulator's conduction edge less the channel's. By our own rule, the glass's valence edge passes over one filled level for every 20 anions, which in oxides usually puts it 0.2 to 0.7 eV under the highest, and with nitrogen can put it further. Its conduction edge passes over up to as many empty levels that are spread over fewer than ten atoms.", "run_times": ["r²SCAN and HSE06 on the channel in our DFT code, 2 runs (3 to 12 atoms): 24 to 45 s each on 16 vCPUs (AMD EPYC, Intel Xeon).", "melt, quench and vibrations of the glass with PET-MAD, 6 runs (96 atoms): 1,339 to 1,531 s each on 4 vCPUs (AMD EPYC).", "r²SCAN relaxation of the glass in our DFT code, 6 runs (96 atoms): 94 to 526 s each on 16 vCPUs (AMD EPYC, Intel Xeon).", "levels of the glass in our DFT code, once with HSE06 and twice with dielectric-dependent PBE0, 6 runs (96 atoms): 187 to 313 s each on 16 vCPUs (AMD EPYC, Intel Xeon).", "melt and quench of the film with PET-MAD, 16 runs (126 atoms): 1,295 to 3,818 s each on 4 vCPUs (AMD EPYC).", "relaxation of the sheet on the film with PET-MAD and D3, 16 runs (162 atoms): 469 to 949 s each on 4 vCPUs (AMD EPYC).", "r²SCAN+rVV10 relaxation of the stack in our DFT code, 16 runs (162 atoms): 74 to 158 s each on 16 vCPUs (AMD EPYC)."]}